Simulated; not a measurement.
{"formula": "MgHf2ZrIr4", "space_group": "R-3m", "property": "Bader charges", "method": {"name": "r²SCAN, with Bader's analysis of the density", "program": "our DFT code", "known_error": "In our tests on over 100 crystals, our DFT code's and VASP's mean charges of an element differed by 0.01 e in the median, and by about 0.3 e at most, in perchlorates, where our DFT code's match a calculation with all the electrons."}, "notes": ["Sites are numbered by element in the order of the structure's list, and are given only where an element's atoms differ by 0.05 e or more.", "A Bader charge is not an oxidation state: in a salt it's usually smaller, and in an alloy it also counts how the atoms share the space.", "Our own script averages the atoms' charges, and gives any maximum of the density on a bond between two like atoms of a non-metal or metalloid to those atoms.", "Electrons between the atoms, as in an electride, count as an atom's unless the density has a maximum there.", "The values leave out spin–orbit coupling.", "The remaining notes are on the crystal's structure and ground state.", "The magnetic orders were compared without spin–orbit coupling, which is strong on Ir, and can change which is lowest."], "caution": "The crystal's structure or ground state is in some doubt; see the notes after the results.", "values": {"mean_charges_e": {"Mg": 1.62, "Hf": 1.82, "Zr": 1.81, "Ir": -1.76}, "charges_of_unlike_sites_e": {"Ir1": -1.64, "Ir2": -1.89}, "mean_basin_volumes_Å3": {"Mg": 5.2, "Hf": 12.3, "Zr": 11.7, "Ir": 23.7}}, "structure": {"cell": {"a": 4.587, "c": 22.472}, "sites": [["Mg", "3a", 0, 0, 0], ["Hf", "6c", 0, 0, 0.2549], ["Zr", "3b", 0, 0, 0.5], ["Ir", "6c", 0, 0, 0.1277], ["Ir", "6c", 0, 0, 0.3779]], "relaxed_in": "r²SCAN", "starting_structure": "a calculated one from the Alexandria database"}, "ground_state": {"method": "r²SCAN", "program": "our DFT code", "energy_above_hull_meV_per_atom": 81, "magnetic_order": "ferromagnetic"}, "notes_on_the_results": {"notes": ["The remaining notes are on the crystal's structure and ground state.", "DFT often gives a metal weak moments that the real one lacks, so this one's may not be real."]}, "run_times": {"this_property": ["Our DFT code, r²SCAN single point with Bader charges (8 atoms, 864 k-points, spin-polarised): 42 s on 16 vCPUs (Intel Xeon)."]}}